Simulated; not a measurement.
{"formula": "NH4In(HPO3)2", "space_group": "P6_3mc", "property": "Seebeck coefficient against doping and temperature", "of": {"carriers": "electrons"}, "method": {"name": "Boltzmann equation at a constant relaxation time, on HSE06's bands with spin–orbit coupling, as our own script fitted them to its levels and r²SCAN's", "program": "The DFT code and BoltzTraP2 26.3.1", "known_error": "In our only tests with gaps over 1 eV in r²SCAN, on three oxides and TiCoSb, whose gaps reach 2.2 eV, it fell short of all 14 measured coefficients, typically by a third. Our checks add no k-points between the lines that a note describes, so a value can occasionally be off by several times what they show, above all where many bands cross near an edge, as in a supercell."}, "notes": ["Each mass is that of one parabolic band with as many electrons and the same conductivity or Seebeck coefficient.", "While one sign of carrier conducts, the coefficient depends on how the relaxation time changes with energy, and not on its length. The second set of values has scattering in proportion to the density of states, which in doped crystals missed measurements by more, nearly always falling short, and sometimes had the wrong sign.", "Doping only moves the Fermi level in the static crystal's bands, which is crude at 10²¹ per cm³. Phonon drag and polarons are left out, and whether the crystal can be so doped or so heated isn't calculated.", "The remaining notes are on the crystal's structure and ground state.", "The gap in r²SCAN+rVV10 is typically 20 to 30% too narrow, by our tests."], "caution": "Some of these results are doubtful; see the notes after them.", "structure": {"cell": {"a": 5.456, "c": 13.004}, "sites": [["N", "2b", "1/3", "2/3", 0], ["H", "2a", 0, 0, 0.2439], ["H", "2b", "1/3", "2/3", 0.4384], ["H", "2b", "1/3", "2/3", 0.9214], ["H", "6c", 0.4354, 0.5646, 0.0266], ["In", "2b", "1/3", "2/3", 0.7013], ["P", "2a", 0, 0, 0.1364], ["P", "2b", "1/3", "2/3", 0.3307], ["O", "6c", 0.1542, 0.8458, 0.5996], ["O", "6c", 0.4886, 0.5114, 0.2998]], "relaxed_in": "r²SCAN+rVV10", "starting_structure": "a measured one from the Crystallography Open Database"}, "values": {"net_doping_per_cm3": [1e+18, 1e+19, 1e+20, 1e+21], "seebeck_coefficient_microvolt_per_K": {"300 K": [-456, -263, -105, -25], "600 K": [-560, -363, -183, -49], "900 K": [-618, -421, -231, -71]}, "seebeck_coefficient_with_scattering_by_density_of_states_microvolt_per_K": {"300 K": [-402, -210, -56, -20], "600 K": [-493, -297, -121, -38], "900 K": [-554, -358, -174, -53]}, "seebeck_coefficient_by_axis_microvolt_per_K": {"a": {"300 K": [-459, -266, -110, -26], "600 K": [-566, -370, -189, -50], "900 K": [-624, -427, -236, -72]}, "c": {"300 K": [-438, -243, null, null], "600 K": [-510, null, null, null], "900 K": [null, null, null, null]}}, "conductivity_over_relaxation_time_1e18_per_ohm_m_s": {"300 K": [0.041, 0.41, 3.8, 30], "600 K": [0.038, 0.38, 3.6, 29], "900 K": [0.035, 0.35, 3.4, 28]}, "conductivity_over_relaxation_time_by_axis_1e18_per_ohm_m_s": {"a": {"300 K": [0.053, 0.53, 5.1, 43], "600 K": [0.051, 0.51, 4.9, 43], "900 K": [0.048, 0.48, 4.8, 42]}, "c": {"300 K": [0.017, 0.17, null, null], "600 K": [0.012, null, null, null], "900 K": [null, null, null, null]}}, "fermi_level_above_the_conduction_band_bottom_eV": {"300 K": [-0.07, -0.01, 0.1, 0.37], "600 K": [-0.2, -0.08, 0.07, 0.37], "900 K": [-0.36, -0.18, 0.02, 0.36]}, "conductivity_mass_in_electron_masses": {"300 K": [0.69, 0.69, 0.73, 0.95], "600 K": [0.74, 0.75, 0.78, 0.97], "900 K": [0.8, 0.8, 0.83, 1.0]}, "seebeck_mass_in_electron_masses": {"300 K": [0.75, 0.75, 0.82, 0.82], "600 K": [0.84, 0.84, 0.89, 0.83], "900 K": [0.88, 0.88, 0.9, 0.81]}, "highest_power_factor_over_relaxation_time_1e10_W_per_m_K2_s": {"300 K": 4.5, "600 K": 13, "900 K": 22}, "doping_at_that_power_factor_per_cm3": {"300 K": 3e+20, "600 K": 2e+20, "900 K": 3e+20}, "seebeck_coefficient_at_that_power_factor_microvolt_per_K": {"300 K": -71, "600 K": -129, "900 K": -151}, "with_a_coefficient_of_at_least_100_microvolt_per_K": {"highest_power_factor_over_relaxation_time_1e10_W_per_m_K2_s": {"300 K": 4.3}, "doping_at_that_power_factor_per_cm3": {"300 K": 1e+20}, "seebeck_coefficient_at_that_power_factor_microvolt_per_K": {"300 K": -100}}, "gap_of_these_bands_eV": 6.13}, "ground_state": {"method": "r²SCAN+rVV10", "program": "dft", "energy_above_hull_meV_per_atom": 12, "magnetic_order": "none"}, "notes_on_the_results": {"notes": ["The bands are r²SCAN's, corrected by a fit to HSE06's own levels at 33 k-points. Near the edges the fit misses a point that is left out of it by about 2 meV, on average.", "The bands have a gap of 6.13 eV, against a gap of 4.97 eV in r²SCAN with spin–orbit coupling.", "The sums count the calculated bands' states within 1.2 eV of the band edges, with BoltzTraP2's limit on the Fermi function's argument (fd._FD_XMAX) set to 60. For the second set, our script finds the mean squared velocity at each energy in bins of 0.005 meV, on up to eight randomly shifted k-meshes.", "BoltzTraP2 interpolated the bands from 84 k-points that symmetry leaves distinct, and misses further points near the edges by about 1 meV. The crystal's lattice planes lie up to 13.0 Å apart, so each k-point near a band edge was put on a line of 12 across the zone, at right angles to those planes. As a check, the sums were repeated with lines of half as many, and with a Fourier series that is smoother from one line to the next, each time with other random shifts. That changes the given tables of Seebeck coefficients and conductivities by 5% or less, with a coefficient's size taken as at least 86 μV/K and at most 500. Any that it changes by over 5%, or doesn't give, is null, as is an axis's coefficient wherever its conductivity is. So is any mass or power factor that rests on one, or itself changes by over 10%, or whose best doping isn't settled.", "The values without an axis are for grains of all orientations side by side. It can conduct under 5% as well along c as it does at best, so the coefficient there is of little use.", "The highest power factor is sought among the dopings of 10¹⁷ to 10²¹ per cm³ that give the coefficient the carriers' own sign, and leave the Fermi level within 0.5 eV of the gap. At 300 K its coefficient is under 100 μV/K in size, so the carriers' own conduction of heat would leave a poor thermoelectric."]}, "run_times": {"this_property": ["r²SCAN single point, 2 runs (32 atoms): 17 s (50 k-points) and 24 s (147 k-points) on 4 vCPUs (AMD EPYC).", "r²SCAN single point with band energies (32 atoms, 50 k-points, bands at 36 k-points): 13 s on 16 vCPUs (AMD EPYC).", "r²SCAN single point with band energies (32 atoms, 50 k-points, bands at 3 k-points): 16 s on 4 vCPUs (AMD EPYC).", "r²SCAN+SOC single point with band energies, 3 runs (32 atoms, 50 k-points): from 42 s (bands at 6 k-points) to 75 s (bands at 33 k-points) on 16 vCPUs (Intel Xeon), summing to 2.7 min.", "Gaussian-process model of a hybrid's correction to the bands, 3 runs: 1 to 3 s each on 4 vCPUs (Intel Xeon), summing to 5 s.", "HSE06+SOC single point with band energies, 3 runs (32 atoms, 18 k-points, bands at 9 k-points, light settings): 1.9 to 5.1 min each on 32 vCPUs, summing to 10 min.", "r²SCAN+SOC single point with band energies (32 atoms, 50 k-points, bands at 61 k-points): 3.1 min on 16 vCPUs (Intel Xeon).", "BoltzTraP2, band interpolation and Boltzmann transport, 3 runs (32 atoms, 24 bands): from 78 s (48 irreducible k-points) to 86 s (84 irreducible k-points) on 4 vCPUs (Intel Xeon), summing to 4.1 min.", "Together these used 7.3 vCPU-hours."]}}